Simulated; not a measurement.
{"formula": "TaNb14Sn", "space_group": "P4/mmm", "property": "electric field gradients and quadrupole couplings", "method": {"name": "r²SCAN", "program": "dft", "known_error": "In our tests on 74 crystals, 83 quadrupole couplings of various elements lay typically 10% from the measured ones, and within 25% four times in five, though small ones can be far off."}, "notes": ["Spin–orbit coupling is left out, which can move the gradients at and beside Ta and Sn. In our tests it moved some heavy elements' by next to nothing, and Bi's in Bi₂Se₃ by over half."], "caution": "Some of these results are doubtful; see the notes after them.", "structure": {"cell": {"a": 6.633, "c": 6.644}, "sites": [["Ta", "1a", 0, 0, 0], ["Nb", "1b", 0, 0, 0.5], ["Nb", "1d", 0.5, 0.5, 0.5], ["Nb", "2e", 0, 0.5, 0.5], ["Nb", "2f", 0, 0.5, 0], ["Nb", "8r", 0.2448, 0.2448, 0.2561], ["Sn", "1c", 0.5, 0.5, 0]], "relaxed_in": "r²SCAN", "starting_structure": "a calculated one from the Alexandria database"}, "values": {"sites": null}, "ground_state": {"method": "r²SCAN", "program": "dft", "energy_above_hull_meV_per_atom": 35, "magnetic_order": "none"}, "notes_on_the_results": {"notes": ["The gradients are for atoms at rest. Vzz is the tensor's principal value of largest size, in 10²¹ V/m², and η its asymmetry. C_Q is the size of eQVzz/h, for ⁹³Nb, which has spin 9/2 and Q = −320 mb (Stone, IAEA, INDC(NDS)-0833, 2021). A site's number counts its element's sites in the structure's order. None is given as a value, since a gradient at Nb didn't settle.", "The gradient at Nb1 didn't settle, since its Vzz of about −0.47 changes by 0.14 on a coarser mesh of k-points.", "At Nb2, Vzz = +10.1 along c and η = 0, so ⁹³Nb has C_Q = 78.2 MHz and its highest NQR line at 13.0 MHz.", "At Nb3, Vzz = −1.21 at right angles to c and η = 0.46, so ⁹³Nb has C_Q = 9.37 MHz and its highest NQR line at 1.53 MHz. A coarser mesh of k-points changes it by 16%.", "At Nb4, Vzz = +10.3 at right angles to c and η = 0.09, so ⁹³Nb has C_Q = 80.0 MHz and its highest NQR line at 13.3 MHz.", "At Nb5, Vzz = +3.12 along its bonds to Nb and Sn and η = 0.28, so ⁹³Nb has C_Q = 24.2 MHz and its highest NQR line at 4.00 MHz. A coarser mesh of k-points changes it by 5%.", "By Löwdin's projections, Nb2's d orbitals hold 4.35 electrons, and dxy + dx²−y² − (dxz + dyz)/2 − dz² is +0.19, with z along the axis of Vzz; Nb4's d orbitals hold 4.33 electrons, and dxy + dx²−y² − (dxz + dyz)/2 − dz² is +0.18, with z along the axis of Vzz; Nb5's d orbitals hold 4.35 electrons, and dxy + dx²−y² − (dxz + dyz)/2 − dz² is +0.14, with z along the axis of Vzz. These counts move charge from anions to cations, so they compare only between sites with like neighbours, and to about 0.03 electron. A positive imbalance makes Vzz more positive, but uneven p orbitals, which aren't counted, often outweigh it.", "Vzz at other sites: Ta −4.00, Sn −0.70.", "At another element's site that isn't called unsure, a coarser mesh of k-points may change the gradient by up to a quarter, or by 0.04 × 10²¹ V/m² where it is small."]}, "run_times": {"this_property": ["r²SCAN single point with electric field gradients (16 atoms, 640 k-points): 8 s on 16 vCPUs (AMD EPYC).", "r²SCAN single point with electric field gradients (16 atoms, 320 k-points): 21 s on 4 vCPUs (AMD EPYC).", "r²SCAN single point (16 atoms, 686 k-points): 13 s on 16 vCPUs (AMD EPYC).", "Together these used 7.0 vCPU-minutes."]}}